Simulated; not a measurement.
{"formula": "Mg2Ge", "space_group": "Fm-3m", "property": "point defect", "of": {"defect": "interstitial Li"}, "method": {"name": "r²SCAN supercell at one k-point, searched from several starting structures in PBEsol, corrected for its size, and set against HSE06's band edges", "program": "VASP 6.6.1, with our DFT code for the band edges and the permittivity, and pydefect 0.10.1 for the correction", "known_error": "This sort of defect wasn't checked systematically, but donors' levels deeper than 0.1 eV were 0.4 eV from measured ones on average, and anion vacancies' 0.6 eV; formation energies were 0.5 eV off for Schottky and Frenkel pairs, nearly all in halides, and a like calculation of neutral oxygen vacancies was 0.8 eV off."}, "notes": ["Charges from +1 to −1 were calculated, in a supercell of 48 atoms whose images lie 11.0 Å apart. There, at one mean-value k-point, away from Γ, VASP relaxed four defect structures with PBEsol, and then, with r²SCAN, the best at each charge that the defect held. A relaxation stops, often at its first step in the second functional, once it is predicted to gain under 4 meV more in the first or 8 meV in the second, and that gain is counted. One that runs out of steps may have up to 50 meV left. The size correction (after Kumagai and Oba) uses a static permittivity of 19.6.", "Aligned by the mean electrostatic potential, HSE06's valence-band top lies 0.14 eV below r²SCAN's, and its conduction-band bottom 0.05 eV below r²SCAN's, whose gap is 0.42 eV with the supercell's settings. Unless it is said below, a deep level stays put while those edges move, so its depth changes by that edge's shift.", "Only the nearest neighbours are listed, so longer bonds may be left out."], "caution": "The crystal's structure or ground state is in some doubt; see the notes after the results.", "values": {"host_band_gap_eV": 0.51, "stable_charges": [1, 0], "transition_levels": [{"charges": "+1/0", "above_valence_band_eV": 0.5, "below_conduction_band_eV": 0.01, "kind": "shallow donor"}], "formation_energy_with_fermi_level_at_valence_band_top_eV": {"+1": -0.1, "0": 0.41}, "formation_energy_with_fermi_level_in_mid_gap_eV": 0.16, "growth_for_these_energies": {"favours_the_defect": "most", "chemical_potentials_from_elements_at_0_K_eV": {"Li": -0.26}, "in_equilibrium_with": ["elemental Mg", "solid Li₂MgGe from our own calculations"]}}, "structure": {"cell": {"a": 6.367}, "sites": [["Mg", "8c", 0.25, 0.25, 0.25], ["Ge", "4a", 0, 0, 0]], "relaxed_in": "r²SCAN", "starting_structure": "a measured one from the Crystallography Open Database"}, "ground_state": {"method": "r²SCAN", "program": "our DFT code", "energy_above_hull_meV_per_atom": 0, "magnetic_order": "none"}, "notes_on_the_results": {"notes": ["The level (+1/0) is shallow: no deeper state of its electron was found by a search that began in PBEsol, and a hydrogen-like model with a calculated band mass of 0.26 free-electron masses binds it by under 0.01 eV.", "At a charge of +1, it has 8 Mg at 2.84 Å and 6 Ge at 3.12 to 3.15 Å.", "From its element at 0 K, whatever else that would form, it costs 0.26 eV less.", "With the Fermi level less than 0.10 eV above the valence-band top its energy is below zero, so it would form until it had pushed the Fermi level back.", "The remaining notes are on the crystal's structure and ground state.", "In r²SCAN, a gap as narrow as this crystal's is often half the real one, or less."]}, "run_times": {"this_property": ["Our DFT code, r²SCAN single point (3 atoms, 5×5×5 k-mesh): 3 s on 4 vCPUs (Intel Xeon).", "Our DFT code, HSE06 single point with band energies (3 atoms, 6×6×6 k-mesh, bands at 1 k-point): 9 s on 16 vCPUs (Intel Xeon).", "Our DFT code, r²SCAN single point with band energies (3 atoms, 7×7×7 k-mesh, bands at 4 k-points): 4 s on 4 vCPUs (Intel Xeon).", "Our DFT code, r²SCAN DFPT Γ-point phonons, permittivity and Born charges with their ground state (3 atoms, 6×6×6 k-mesh, 9×9×9 k-mesh for the density and further k-points of its own for the field's response): 27 s on 4 vCPUs (Intel Xeon).", "pydefect, finite-size charge corrections, 4 runs: 2 s each on 4 vCPUs (AMD EPYC), summing to 8 s.", "Its runs, timed or not, include those on the perfect crystal, and any on an element, but not those behind its hull of competing phases."]}}